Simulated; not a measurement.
{"formula": "TbB4", "space_group": "P4/mbm", "property": "the elastic constants, and the bulk, shear and Young's moduli", "method": {"name": "small strains, starting from the crystal as relaxed in AM05", "program": "VASP 6.6.1", "run_in": "AM05", "as_run": ["VASP strained the relaxed crystal, in AM05."], "in_general": "The cell is strained slightly along each independent direction, its atoms are relaxed, and the elastic constants are read from the stresses, in the ground state's own method and magnetic order. The moduli are Hill's means for a dense polycrystal at 0 K. They say how a perfect crystal gives at first, and nothing of when it yields or breaks. Our DFT code, VASP or ABINIT gives the forces and stresses, and our own scripts fit the constants to them. Outside our DFT code they also relax the atoms, and they correct VASP's stress for its cutoff.", "caveats": ["Our PAW files hold the 4f electrons of Tb in the core, as those of a trivalent ion, so its 4f moments and levels are left out unless a method treats that shell by name."]}, "notes": ["VASP strained the relaxed crystal, in AM05."], "values": {"bulk_modulus_in_GPa": 188, "shear_modulus_in_GPa": 151, "Young's_modulus_in_GPa": 357}, "structure": {"cell": {"a": 7.067, "c": 3.993}, "sites": [["Tb", "4g", 0.1834, 0.6834, 0], ["B", "4e", 0, 0, 0.2032], ["B", "4h", 0.413, 0.913, 0.5], ["B", "8j", 0.0389, 0.1762, 0.5]], "relaxed_in": "AM05", "starting_structure": "a measured one from the Crystallography Open Database"}, "notes_on_the_results": {"notes": ["Elastic constants in GPa (atoms relaxed under strains of about 2%, x along a and y in the plane of a and b): C₁₁ = 462, C₁₂ = 84.2, C₁₃ = 37.2, C₃₃ = 453, C₄₄ = 119, C₆₆ = 134.", "A polycrystal, by Hill's mean: bulk modulus 188 GPa, shear modulus 151 GPa, Young's modulus 357 GPa, Poisson's ratio 0.18."]}, "run_times": {"this_calculation": ["The learned potential PET-OMat, finite-difference Hessian to precondition DFT's relaxation, 4 runs (20 atoms): 11 s each on 4 vCPUs (AMD EPYC), summing to 44 s.", "VASP, AM05 relaxation in a fixed cell for the elastic constants, 4 runs (20 atoms, 960 k-points): from 4.9 min to 9.4 min (both of those: 3 steps) on 32 vCPUs, summing to 28 min.", "Together these used 15 vCPU-hours."]}}